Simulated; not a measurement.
{"formula": "Cs4CaF5", "space_group": "I4/m", "property": "Bader charges", "method": {"name": "r²SCAN, with Bader's analysis of the density", "program": "our DFT code", "known_error": "In our tests on over 100 crystals, our DFT code's and VASP's mean charges of an element differed by 0.01 e in the median, and by about 0.3 e at most, in perchlorates, where our DFT code's match a calculation with all the electrons."}, "notes": ["A Bader charge is not an oxidation state: in a salt it's usually smaller, and in an alloy it also counts how the atoms share the space.", "Our own script averages the atoms' charges, and gives any maximum of the density on a bond between two like atoms of a non-metal or metalloid to those atoms.", "Electrons between the atoms, as in an electride, count as an atom's unless the density has a maximum there."], "structure": {"cell": {"a": 11.346, "c": 4.499}, "sites": [["Cs", "8h", 0.2435, 0.4086, 0], ["Ca", "2a", 0, 0, 0], ["F", "2b", 0, 0, 0.5], ["F", "8h", 0.0953, 0.1756, 0]], "relaxed_in": "r²SCAN", "starting_structure": "a calculated one from the Alexandria database"}, "values": {"mean_charges_e": {"Cs": 0.76, "Ca": 1.65, "F": -0.88}, "mean_basin_volumes_Å3": {"Cs": 43.8, "Ca": 11.4, "F": 17.6}, "electrons_outside_the_atoms_per_formula_unit": 0.3}, "ground_state": {"method": "r²SCAN", "program": "our DFT code", "energy_above_hull_meV_per_atom": 42, "magnetic_order": "none"}, "notes_on_the_results": {"notes": ["The density has maxima away from the nuclei, whose 0.30 electrons per formula unit belong to no atom.", "The basins leave out 5% of the cell, where the density is under 0.001 electrons per bohr³ or belongs to no atom."]}, "run_times": {"this_property": ["Our DFT code, r²SCAN single point with Bader charges (10 atoms, 324 k-points): 41 s on 4 vCPUs (Intel Xeon)."]}}